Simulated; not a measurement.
{"property": "XPS core-level shifts at a defect", "host": "wurtzite AlN", "formula": "AlN", "space_group": "P6_3mc", "defect": "Mg on a site of Al next to Zr on a site of Al", "symbol": "Mg_Al–Zr_Al(0)", "charge": 0, "series": ["Core-level shifts of Mg in wurtzite AlN", "Core-level shifts of Zr in wurtzite AlN", "Core-level shifts of the host's atoms around a guest on a site of Al next to Zr on a site of Al in wurtzite AlN"], "method": "Every value is calculated by DFT, and not measured, in the plane-wave PAW program VASP 6.6.1. The cell has 160 sites, on a lattice from r²SCAN in our DFT code, with one mean-value k-point, a cutoff of 410 eV and the PAW files Al_GW, Mg_GW, N and Zr_sv. The start is the lowest state of this charge in an earlier search of many sites, shapes and spins, in r²SCAN and HSE06. Its relaxation is in the meta-GGA r²SCAN, as a closed shell. That state's bonds, charges and core levels are used to choose at most three atoms, within 5.5 Å of the defect. On that structure, r²SCAN, the screened hybrid HSE06 and the GGA PBEsol give each one's binding energy as the difference of two total energies (ΔSCF), without and with a whole core hole. Its electron leaves the cell, the valence electrons relax, and the atoms and the other core electrons are held. The hole has no spin, and there is no spin–orbit coupling. Such an energy holds a constant of the PAW file, so only its shift is given, from a reference in the same supercell. Our own code aligns each cell with the perfect one by its far atoms' core levels, and takes out the potential of a charged defect's images, as Kumagai and Oba's point charges (Phys. Rev. B 89, 195205) in the crystal's calculated static permittivity. Bader charges are from critic2, with the smooth valence density summed in the whole density's basins, so they can differ from all-electron ones. The warm-ups start from neutral atoms' density, which in a charged cell draws a harmless warning from VASP's mixer (BRMIX).", "definitions": "A positive shift is to a higher binding energy. It's that between two peaks of one sample, with one Fermi level, in the limit of few defects. A defect that moves the Fermi level also moves all the peaks together, which isn't counted. A charged defect's own potential is counted, with no screening by free carriers or by a nearby defect of the other sign. The initial-state part is from the Kohn–Sham core level in the ground state, and the screening part is the rest, which is negative where the electrons screen the hole better than at the reference. The final state is the one that an SCF with a closed shell reached, and there are no satellites, widths or intensities. Few atoms lie beside a dilute defect, so a shift doesn't show that its peak could be seen. A small v is a vacancy.", "lab_check": "This method missed its lab check, whose mark was a mean miss of 25%. On 36 shifts of a host's atom with one or two known bonds changed, r²SCAN's mean miss was 0.63 eV, or 56% of the measured shifts' mean size (59% in HSE06 and 52% in PBEsol). Of the 34 that were measured at 0.3 eV or more, it gave 33 the right sign and 1 almost no shift, but it gave the smaller shift of Si–H in silicon the wrong sign. All are lines of O, C, Si, Ge or As, so no metal's line was checked, and none was measured at a lone defect in a bulk crystal. They are of the same bond at a surface, at an interface or in a film, where its strain, screening and charge differ. Our shift was too large in 13 of the 14 where our defect was charged (mostly O–H), and too small in 15 of the 22 where it was neutral. On 6 shifts between two forms of a guest, mostly in heavily doped or implanted samples, r²SCAN's mean miss was 2.55 eV (89%), with every sign right. Most of that miss is from two shifts in SiO₂ between forms of opposite charge, which it made about 2.5 times too large.", "known_error": "In our tests in r²SCAN, a cell about twice as large moved 35 shifts at 16 charged defects by a mean 0.02 eV (1.5% of their mean size) and at most 0.08, and 12 shifts at 6 neutral ones by a mean 0.04 eV (6%) and at most 0.15, at a deep defect in silicon. A cutoff of 600 eV with harder PAW files for the light elements moved 20 shifts by a mean 0.01 eV (0.7%). Like atoms' core levels in the perfect cells differ by up to 0.04 eV, and mostly by under 0.01, so a shift of under 0.1 eV means little. Searching 61 defects again, with three times the random moves, found a lower state at 7 of their 183 stable charges (4%).", "notes": ["In our test on one pair of gas molecules, the frozen core of this PAW file for Mg made the Mg 2p shift 13% larger than all-electron ΔSCF's in PySCF."], "lines": [{"line": "Mg 2p", "atom": "Mg1", "which": "the defect's own Mg", "neighbours_in_r²SCAN": "4 N at 1.99 to 2.07 Å", "Bader_charge_in_r²SCAN_e": 1.61, "against": "the line of Mg_Al(-1) in the same crystal", "shift_eV": {"r²SCAN": 0.6, "HSE06": 0.6, "PBEsol": 0.58}, "agreement_between_methods": "The three methods agree on the sign. They span 0.02 eV, or 3% of their mean size.", "parts_in_r²SCAN_eV": {"initial_state": 0.63, "screening": -0.03}, "alignment_and_images_included_in_r²SCAN_eV": 0.49, "reference_sites_in_r²SCAN": [{"neighbours": "4 N at 2.02 to 2.05 Å", "Bader_charge_e": 1.61}]}, {"line": "Zr 3d", "atom": "Zr2", "which": "the defect's own Zr", "neighbours_in_r²SCAN": "5 N at 1.99 to 2.90 Å", "Bader_charge_in_r²SCAN_e": 2.25, "against": "the line of Zr_Al(+1) in the same crystal", "shift_eV": {"r²SCAN": -0.64, "HSE06": -0.64, "PBEsol": -0.62}, "agreement_between_methods": "The three methods agree on the sign. They span 0.02 eV, or 3% of their mean size.", "parts_in_r²SCAN_eV": {"initial_state": -0.63, "screening": -0.01}, "alignment_and_images_included_in_r²SCAN_eV": -0.44, "reference_sites_in_r²SCAN": [{"neighbours": "5 N at 2.04 to 2.91 Å", "Bader_charge_e": 2.26}]}, {"line": "N 1s", "atom": "N4", "which": "the N whose bonds the defect changes most, or one of several such, which is on or near a site of its own, 2.0 Å from the nearest part of the defect", "neighbours_in_r²SCAN": "2 Al at 1.86 Å, 1 Zr at 1.99 Å and 1 Mg at 2.07 Å", "Bader_charge_in_r²SCAN_e": -2.11, "against": "the line of N in the perfect crystal", "shift_eV": {"r²SCAN": -0.4, "HSE06": -0.4, "PBEsol": -0.37}, "agreement_between_methods": "The three methods agree on the sign. They span 0.03 eV, or 8% of their mean size.", "parts_in_r²SCAN_eV": {"initial_state": -0.12, "screening": -0.28}, "alignment_and_images_included_in_r²SCAN_eV": 0.06, "reference_sites_in_r²SCAN": [{"neighbours": "4 Al at 1.89 to 1.90 Å", "Bader_charge_e": -2.4}]}], "structure_in_r²SCAN": {"shape": "One Mg lies on a 4-fold site of Al, with 4 N at 1.99 to 2.07 Å. One Zr lies on a 4-fold site of Al, with 5 N at 1.99 to 2.90 Å. Those two atoms are 3.09 Å apart.", "largest_force_eV_per_Å": 0.02, "triplet_above_the_closed_shell_at_this_structure_and_k_point_eV": 4.82, "nearest_and_most_shifted_atoms": {"columns": "atom, x, y and z (Å from the defect's middle), Bader charge (e), and initial-state shift (eV; Al 2p, Mg 2p, N 1s and Zr 3d) from its own site in the perfect crystal, or for one of the defect's own atoms from its reference", "rows": ["Mg1 0.808 0.469 -1.232 +1.61 +0.63", "Zr2 -0.808 -0.469 1.232 +2.25 -0.63", "N3 2.437 -0.541 -1.775 -2.37 -0.80", "N4 0.884 0.512 0.837 -2.11 -0.12", "N5 0.756 2.388 -1.774 -2.37 -0.78", "N6 -0.915 -0.530 -1.663 -2.37 -0.16", "N7 -2.512 0.536 0.702 -2.20 +0.24", "N8 -0.795 -2.450 0.699 -2.20 +0.23", "N9 -0.808 -0.466 3.322 -2.22 +0.42", "N10 0.749 0.435 -4.171 -2.40 +0.08", "Al11 0.755 2.262 -3.622 +2.40 -0.23", "Al12 2.332 -0.479 -3.622 +2.40 -0.24", "Al13 -0.814 -0.470 -3.574 +2.40 +0.10", "Al14 -2.421 0.459 -1.206 +2.40 -0.07", "Al15 -0.816 -2.331 -1.207 +2.40 -0.06", "Al16 3.875 0.421 -1.150 +2.40 -0.30", "Al17 2.308 3.154 -1.145 +2.40 -0.28", "Al18 2.329 -2.266 -1.153 +2.40 -0.23"]}, "references": {"Mg_Al(-1)": "One Mg lies on a 4-fold site of Al, with 4 N at 2.02 to 2.05 Å.", "Zr_Al(+1)": "One Zr lies on a 4-fold site of Al, with 5 N at 2.04 to 2.91 Å."}, "primitive_cell_Å": ["3.1071 0.0000 0.0000", "-1.5536 2.6908 0.0000", "0.0000 0.0000 4.9789"], "supercell_matrix": [[-4, 0, 0], [1, -2, 2], [2, 5, 0]], "nearest_image_Å": 12.4}, "run_times": ["r²SCAN relaxation in VASP, with core levels and a triplet's single point, 3 runs (160 atoms): 414 to 506 s each on 16 vCPUs (AMD EPYC).", "r²SCAN relaxation of the perfect cell in VASP, with core levels (160 atoms): 205 s on 16 vCPUs (AMD EPYC).", "r²SCAN single point in VASP, and its Bader charges in critic2, 4 runs (160 atoms): 161 to 282 s each on 16 vCPUs (AMD EPYC, Intel Xeon).", "r²SCAN single points without a core hole and with each, in VASP, from a semilocal warm-up, 4 runs (160 atoms): 313 to 1,696 s each on 16 vCPUs (AMD EPYC).", "HSE06 single point without a core hole, in VASP, from a semilocal warm-up, 4 runs (160 atoms): 527 to 669 s each on 16 vCPUs (AMD EPYC, Intel Xeon).", "HSE06 single point with a core hole, in VASP, from a semilocal warm-up, 6 runs (160 atoms): 400 to 654 s each on 16 vCPUs (AMD EPYC, Intel Xeon).", "PBEsol single points without a core hole and with each, in VASP, from a semilocal warm-up, 4 runs (160 atoms): 100 to 290 s each on 16 vCPUs (AMD EPYC, Intel Xeon).", "PBEsol single point without a core hole, in VASP, from a semilocal warm-up (160 atoms): 59 s on 16 vCPUs (Intel Xeon)."]}